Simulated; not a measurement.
{"formula": "ZnS", "space_group": "P3m1", "property": "relaxed structure and formation energy", "method": {"name": "r²SCAN", "program": "dft", "known_error": "On compounds other than oxides and halides in our tests, it missed measured formation enthalpies by 0.06 eV per atom and volumes by 1.6% on average. Its competing phases and elements may have used one too. Put on one zero, their energies agreed within 0.13 meV per atom in nine of ten, but about one magnetic run in fifty ended in another state."}, "notes": ["A learned potential took the relaxation's first steps, and DFT finished it. No distortion of lower symmetry was looked for, except any that an order of spins or orbitals brings, so the crystal may be unstable against one.", "The hull is built from a list of measured and predicted phases of these elements, in the same method. Most of those were relaxed by a learned potential and then loosely by DFT, which in a few left the potential's cell as it was.", "A label such as Zn1 counts that element's sites, in the structure's order.", "The formation energy is relative to hcp Zn and orthorhombic S₈.", "The gap in r²SCAN is typically 20 to 30% too narrow, by our tests."], "structure": {"cell": {"a": 3.809, "c": 43.622}, "sites": [["Zn", "1a", 0, 0, 0], ["Zn", "1a", 0, 0, 0.143], ["Zn", "1a", 0, 0, 0.2861], ["Zn", "1a", 0, 0, 0.5003], ["Zn", "1a", 0, 0, 0.7144], ["Zn", "1b", "1/3", "2/3", 0.0714], ["Zn", "1b", "1/3", "2/3", 0.2145], ["Zn", "1b", "1/3", "2/3", 0.3575], ["Zn", "1b", "1/3", "2/3", 0.6431], ["Zn", "1b", "1/3", "2/3", 0.8572], ["Zn", "1c", "2/3", "1/3", 0.4289], ["Zn", "1c", "2/3", "1/3", 0.5718], ["Zn", "1c", "2/3", "1/3", 0.7858], ["Zn", "1c", "2/3", "1/3", 0.9287], ["S", "1a", 0, 0, 0.0535], ["S", "1a", 0, 0, 0.1966], ["S", "1a", 0, 0, 0.3397], ["S", "1a", 0, 0, 0.5539], ["S", "1a", 0, 0, 0.7679], ["S", "1b", "1/3", "2/3", 0.125], ["S", "1b", "1/3", "2/3", 0.2681], ["S", "1b", "1/3", "2/3", 0.411], ["S", "1b", "1/3", "2/3", 0.6966], ["S", "1b", "1/3", "2/3", 0.9108], ["S", "1c", "2/3", "1/3", 0.4823], ["S", "1c", "2/3", "1/3", 0.6253], ["S", "1c", "2/3", "1/3", 0.8393], ["S", "1c", "2/3", "1/3", 0.9822]], "relaxed_in": "r²SCAN", "before_relaxation": {"source": "a calculated one from the Materials Project", "space_group": "P3m1", "cell": {"a": 3.809, "c": 43.577}, "sites": [["Zn", "1a", 0, 0, 0], ["Zn", "1a", 0, 0, 0.1429], ["Zn", "1a", 0, 0, 0.2859], ["Zn", "1a", 0, 0, 0.5001], ["Zn", "1a", 0, 0, 0.7144], ["Zn", "1b", "1/3", "2/3", 0.0714], ["Zn", "1b", "1/3", "2/3", 0.2144], ["Zn", "1b", "1/3", "2/3", 0.3573], ["Zn", "1b", "1/3", "2/3", 0.643], ["Zn", "1b", "1/3", "2/3", 0.8572], ["Zn", "1c", "2/3", "1/3", 0.4286], ["Zn", "1c", "2/3", "1/3", 0.5716], ["Zn", "1c", "2/3", "1/3", 0.7858], ["Zn", "1c", "2/3", "1/3", 0.9287], ["S", "1a", 0, 0, 0.0536], ["S", "1a", 0, 0, 0.1965], ["S", "1a", 0, 0, 0.3395], ["S", "1a", 0, 0, 0.5537], ["S", "1a", 0, 0, 0.768], ["S", "1b", "1/3", "2/3", 0.1251], ["S", "1b", "1/3", "2/3", 0.268], ["S", "1b", "1/3", "2/3", 0.4109], ["S", "1b", "1/3", "2/3", 0.6966], ["S", "1b", "1/3", "2/3", 0.9109], ["S", "1c", "2/3", "1/3", 0.4822], ["S", "1c", "2/3", "1/3", 0.6252], ["S", "1c", "2/3", "1/3", 0.8393], ["S", "1c", "2/3", "1/3", 0.9823]]}}, "values": {"formation_energy_eV_per_atom": -0.981, "energy_above_hull_meV_per_atom": 0, "cohesive_energy_eV_per_atom": 3.19, "band_gap_eV": 2.73, "gap_is_direct": true, "least_direct_gap_eV": 2.73, "density_g_per_cm3": 4.13, "volume_Å3_per_atom": 19.58, "magnetic_order": "none", "dimensions_of_bonding": 3, "is_polar": true, "nearest_neighbours_Å": {"Zn–S": 2.33}, "neighbours": {"Zn1, Zn2, Zn3, Zn4, Zn5, Zn6, Zn7, Zn8, Zn9, Zn10, Zn11, Zn12, Zn13 and Zn14": "4 S at 2.33 to 2.34 Å [ZnS₄ tetrahedron]", "S1, S2, S3, S4, S5, S6, S7, S8, S9, S10, S11, S12, S13 and S14": "4 Zn at 2.33 to 2.34 Å"}, "shortest_distances_of_other_pairs_Å": {"Zn–Zn": 3.81}, "lowest_mixture_of_other_formulas": [{"formula": "ZnS2", "space_group": "Pa-3", "share_of_atoms": 0.75, "formation_energy_eV_per_atom": -0.51, "structure_is_from": "the Materials Project"}, {"formula": "Zn", "share_of_atoms": 0.25}], "energy_above_that_mixture_meV_per_atom": -598}, "measured": ["Measured on ZnS (β, zincblende, F-43m): band gap 3.84 eV.", "Measured on ZnS (β, F-43m): band gap 3.54 eV (300 K).", "Measured on ZnS (sphalerite, F-43m): band gap 3.6 eV (at Γ).", "Measured on ZnS (β, F-43m): band gap 3.6 eV (0 K).", "Measured on ZnS (phase not stated): band gap 3.6 eV (300 K).", "Measured on ZnS (zinc blende, F-43m): band gap 3.68 eV (direct, bulk).", "Measured on ZnS (zinc blende, F-43m): cohesive energy 609 kJ/mol, or 3.16 eV per atom.", "Measured on ZnS (phase not stated): cohesive energy 3.18 eV per atom (bulk 3D crystal).", "Measured on ZnS (phase not stated): cohesive energy 615.51 kJ/mol (enthalpy of atomisation at 298.15 K).", "Measured on ZnS (α, wurtzite, P63mc): density 4.08 g/cm³.", "Measured on ZnS (hexagonal, P63mc): density 3980 kg/m³ (298 K).", "Measured on ZnS (wurtzite, P63mc): density 4 g/cm³ (specific gravity).", "Measured on ZnS (phase not stated): formation enthalpy -206 kJ/mol (298 K).", "Measured on ZnS (zincblende, F-43m): formation enthalpy -206 kJ/mol (298.15 K).", "Measured on ZnS (sphalerite, F-43m): formation enthalpy -206.9 kJ/mol (298 K).", "Measured on ZnS (8-layer polytype, P63mc): volume 19.71 Å³/atom (diffraction).", "Measured on ZnS (4-layer polytype, P63mc): volume 19.81 Å³/atom (diffraction)."], "notes_on_the_results": {"notes": ["Through its 4 S, each Zn shares corners with 12 Zn (Zn–S–Zn 109 to 110°).", "Another structure of this formula, a measured one (COD 9000107) in space group F-43m, lies 1 meV per atom below the crystal, which counts as a tie, and has nearly the same volume.", "No moments survive from a start with parallel spins.", "The band gap is direct, at Γ."]}, "run_times": {"relaxation_and_ground_state": ["The learned potential PET-MAD, first guess at the structure, which DFT may not use (28 atoms): 15 s on 4 vCPUs (AMD EPYC).", "r²SCAN single point, 2 runs (28 atoms): 15 s (36 k-points, spin-polarised) and 16 s (100 k-points) on 16 vCPUs (AMD EPYC).", "r²SCAN relaxation (28 atoms, 36 k-points, 4 steps): 12 s on 16 vCPUs (AMD EPYC).", "r²SCAN single point with band energies, 2 runs (28 atoms, 36 k-points): 12 s (bands at 8 k-points) and 26 s (bands at 28 k-points) on 16 vCPUs (AMD EPYC).", "Together these used 23 vCPU-minutes."]}}